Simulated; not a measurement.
{"material": "amorphous Ge₃₃S₆₇", "nominal_atomic_percent": {"Ge": 33.0, "S": 67.0}, "how_its_cells_were_made": "A learned potential (a NEP) cooled 6 melts of about 100 atoms (starting temperature 1200 K) at 0.7 K/ps, under 0.3 GPa, and another, PET-MAD, annealed them. VASP, in r²SCAN+rVV10 without spin, then relaxed each glass's atoms and volume at 0 K. The melts were cooled under a load, which was chosen to bring six trial glasses near their measured densities. So fast a quench leaves more disorder than a real glass has, and the composition may really crystallise or unmix.", "cell": "Number 2 of 6. One cell's values scatter about the glass's.", "atoms_in_the_cell": {"Ge": 33, "S": 67}, "structure": {"method": "A learned potential's quench, last relaxed in r²SCAN+rVV10 by our DFT code.", "cubic_cell_side_angstrom": 14.151, "positions_angstrom": {"Ge": [[10.92, 4.45, 2.64], [8.56, 13.35, 13.53], [2.44, 4.48, 4.52], [0.69, 12.33, 4.41], [4.02, 8.88, 7.97], [8.36, 10.3, 3.5], [1.46, 5.89, 10.44], [0.92, 5.86, 13.33], [4.57, 11.84, 7.49], [6.72, 6.88, 13.48], [5.82, 1.18, 12.41], [11.04, 11.37, 12.24], [9.76, 10.22, 6.64], [3.97, 0.5, 9.28], [8.04, 2.07, 7.11], [2.27, 10.16, 2.4], [3.16, 11.51, 13.66], [9.82, 1.46, 9.36], [1.75, 6.17, 7.49], [14.1, 12.5, 12.73], [11.36, 0.52, 11.65], [11.28, 12.0, 4.15], [9.4, 8.07, 11.61], [6.45, 7.53, 10.13], [13.36, 5.81, 1.96], [8.96, 4.83, 5.35], [9.28, 7.08, 8.32], [5.41, 9.65, 1.31], [7.6, 4.65, 2.12], [2.31, 11.72, 10.38], [8.28, 13.09, 5.46], [6.68, 1.64, 0.94], [2.94, 0.33, 5.84]], "S": [[0.85, 10.25, 5.26], [0.41, 10.94, 11.11], [4.12, 9.1, 3.05], [12.82, 3.66, 1.78], [0.41, 7.2, 8.95], [4.29, 8.11, 9.99], [7.62, 9.25, 10.88], [0.82, 13.81, 6.08], [3.17, 7.58, 6.42], [6.62, 2.79, 2.85], [7.05, 6.95, 8.06], [1.96, 9.77, 0.22], [1.47, 2.51, 3.77], [6.92, 0.63, 5.83], [10.25, 1.86, 7.2], [5.75, 10.0, 7.15], [9.04, 11.22, 13.46], [1.47, 5.92, 2.47], [7.84, 13.96, 1.42], [8.89, 7.29, 13.64], [10.34, 5.93, 6.72], [6.98, 11.91, 4.08], [10.3, 9.07, 8.44], [4.99, 11.8, 0.77], [7.64, 1.94, 9.29], [5.53, 13.08, 9.03], [7.48, 9.1, 1.87], [8.05, 6.11, 3.76], [3.23, 1.44, 3.92], [11.31, 9.04, 11.93], [0.52, 9.26, 3.49], [13.09, 12.75, 3.12], [4.65, 1.03, 0.17], [4.17, 12.65, 5.51], [2.3, 12.36, 2.85], [8.68, 8.92, 5.22], [4.06, 11.25, 11.62], [2.62, 10.77, 8.24], [10.41, 0.45, 13.64], [0.65, 5.17, 5.88], [3.65, 1.73, 7.44], [5.17, 8.5, 13.56], [9.78, 6.25, 10.31], [5.96, 5.59, 0.97], [13.4, 7.0, 0.09], [13.56, 0.33, 11.81], [10.33, 13.54, 10.03], [9.46, 4.21, 0.98], [7.18, 3.95, 6.31], [7.32, 2.67, 13.19], [2.79, 4.86, 8.99], [1.96, 13.78, 9.66], [10.13, 13.86, 4.52], [0.29, 4.47, 11.71], [11.06, 2.59, 10.79], [11.63, 6.54, 3.12], [4.49, 2.02, 10.81], [11.79, 10.83, 5.95], [10.35, 3.33, 4.46], [10.3, 10.82, 2.54], [1.93, 4.7, 0.86], [7.02, 13.54, 11.88], [6.26, 5.83, 11.55], [8.59, 11.99, 7.37], [12.7, 11.45, 13.99], [2.27, 7.13, 12.11], [1.86, 13.32, 13.6]]}}, "density": {"method": "The volume that VASP's r²SCAN+rVV10 gave after the learned potential's quench.", "known_error": "It was about 4% under the measured density in 32 chalcogenide glasses and films.", "g_per_cm3": 2.66}, "thermal_conductivity": {"method": "Calculated by the harmonic theory of Allen and Feldman, in r²SCAN+rVV10 without spin, by our plane-wave PAW DFT code. That relaxed the cell's atoms again at its volume, to 0.003 eV/Å, and found its force constants by perturbation theory, at 300 eV and Γ. They were interpolated to 4×4×4 wavevectors, with the long-ranged forces of the Born charges. A mode's diffusivity sums its couplings to the others by the heat flux, and we gave that sum's delta function a Gaussian's standard deviation of 0.62 meV, which is four spacings of the lower half of the modes. The modes have Bose–Einstein statistics, and the structure is frozen at every temperature. Anharmonicity, the long free paths of sound waves, any electrons' heat and a film's interfaces are left out.", "known_error": "It usually reads low, and it failed its check on changes. For about 35 chalcogenide glasses and films at room temperature, it gave a median of about 0.75 of the measured value, and 0.6 to 1.15 for eight in ten. Most bulk selenides read about 0.7, as did Ge₂Sb₂Te₅, the best-measured film, while one laboratory's films and two Te-rich glasses mostly read high. It followed the changes among bulk Ge–Ga–Se glasses, but among like tellurides it did worse than assuming none. Other temperatures are unchecked, and many such glasses soften or crystallise below 600 K.", "at_300_k_w_per_m_k": 0.214, "along_x_y_and_z_at_300_k_w_per_m_k": [0.195, 0.174, 0.272], "by_temperature_w_per_m_k": {"100 K": 0.165, "150 K": 0.188, "200 K": 0.201, "250 K": 0.209, "300 K": 0.214, "400 K": 0.219, "500 K": 0.222, "600 K": 0.224}}, "dielectric_response": {"method": "Perturbation theory in r²SCAN+rVV10 by our DFT code, on one shifted k-point, with the ions' part from the harmonic modes at Γ. One soft mode can dominate that part in a cell.", "known_error": "These weren't checked against measurements, and defect levels in a quenched cell's gap can inflate them. In 99 chalcogenide cells the electronic constant was a median 6% above that of a method in VASP, and the static one 9%.", "electronic_dielectric_constant": 4.39, "static_dielectric_constant": 6.09, "mean_born_charges_e": {"Ge": 2.49, "S": -1.23}}, "run_times": ["r²SCAN+rVV10 relaxation, perturbation theory with a field and Allen–Feldman sums in our DFT code (100 atoms): 563 s on 16 vCPUs (AMD EPYC)."]}